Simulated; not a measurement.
{"formula": "Ac2AgO4", "space_group": "I4/mmm", "property": "orbital make-up of the electronic states", "method": {"name": "r²SCAN, with Löwdin's projections of the states", "program": "our DFT code", "known_error": "In our tests on 61 crystals, our DFT code and VASP agreed within 0.05 eV on a centre and 1 point on a share nine times in ten, but another choice of orbitals often changes a share by 10 to 60% of itself, and typically moves a centre by 0.1 eV, or by 0.3 for an early metal's d and 0.7 for a metal's p."}, "notes": ["Our DFT code projects the states on free atoms' orbitals, made orthogonal by Löwdin's method, and our own script averages over energy, so counts and shares are approximate.", "A shell's centre is the mean energy of the middle 80% of its filled states, over all its element's atoms, and its marks are the means around their 10% and 90% points. Its count includes its share of the bonds, so a formally empty shell has one too.", "What a shell has below the lowest energy that is counted, as in the 2s bands of N, O and F, is left out, so its count can be short.", "Energies are from the Fermi level, and states are counted down to −12 eV. A shell may have gaps between its marks, so its centre is a mean and needn't be a level. Weight in a distant band can pull a mark far out, and the centre too.", "Densities of states are of both spins, and are converged to about 5%, except beside narrow peaks and in dips. Those at the Fermi level are averaged over about 0.1 eV, so beside a steep edge they take in its tail.", "The rest of the states lies in shells that aren't named, such as most elements' outer s, or in no orbital, as between the atoms. Most metals' empty p shells aren't projected on, so their neighbours' counts and shares take in part of that weight.", "The d shell of Ac is wide enough to take in part of the neighbours' states, so its weight in the filled states and at the Fermi level can be too high.", "The f shell of Ac is empty in the free atom, so its count is mixed in from other states, and its weight in the filled states and at the Fermi level depends much on the projection.", "The values leave out spin–orbit coupling."], "caution": "The crystal's structure or ground state is in some doubt; see the notes after the results.", "structure": {"cell": {"a": 4.24, "c": 12.938}, "sites": [["Ag", "2a", 0, 0, 0], ["Ac", "4e", 0, 0, 0.3506], ["O", "4c", 0, 0.5, 0], ["O", "4d", 0, 0.5, 0.25]], "relaxed_in": "r²SCAN", "starting_structure": "a calculated one from the Alexandria database"}, "values": {"filled_shells": {"Ag 4d": {"electrons_per_atom": 9.4, "centre_eV": -4.1, "lower_mark_eV": -5.6, "upper_mark_eV": -1.6}, "Ac 6d": {"electrons_per_atom": 1.1, "centre_eV": -2.31, "lower_mark_eV": -4.2, "upper_mark_eV": -1.3}, "Ac 5f": {"electrons_per_atom": 0.4, "centre_eV": -1.73, "lower_mark_eV": -4.2, "upper_mark_eV": -0.8}, "O 2p": {"electrons_per_atom": 4.7, "centre_eV": -1.94, "lower_mark_eV": -4.6, "upper_mark_eV": -0.8}}, "states_at_the_fermi_level_per_eV_per_atom": 0.083, "mean_states_per_eV_per_atom_in_ranges_from_the_fermi_level": {"−1.5 to 0 eV": 0.92, "−0.3 to 0 eV": 0.098, "0 to 0.3 eV": 0.078, "0 to 1.5 eV": 0.065}, "shares_at_the_fermi_level_percent": {"O 2p": 50, "Ag 4d": 37, "Ac 5f": 1, "Ac 6d": 1, "the rest": 11}, "states_at_the_fermi_level_per_eV_per_atom_of_its_element": {"Ag 4d": 0.21, "Ac 6d": 0.003, "Ac 5f": 0.003, "O 2p": 0.072}}, "ground_state": {"method": "r²SCAN", "program": "our DFT code", "energy_above_hull_meV_per_atom": 0, "magnetic_order": "none"}, "notes_on_the_results": {"notes": ["Within 1.5 eV of the Fermi level the density of states, per eV and atom and averaged over about 0.1 eV, is highest (1.69) at −1.40 eV. It stays above half of that from −2.63 to −0.68 eV, which reaches beyond those 1.5 eV. Within 1.5 eV of the Fermi level it is lowest (0.052) at the upper end of that range.", "The remaining notes are on the crystal's structure and ground state.", "By the formula's charges, there are holes on its Ag or its anions, which r²SCAN may spread too far. So the real crystal may have moments or a gap, as most other salts with such holes do in our calculations."]}, "run_times": {"this_property": ["Our DFT code, r²SCAN single point with density of states (7 atoms, 9×9×9 k-mesh, 16×16×16 k-mesh for the density of states): 61 s on 16 vCPUs (Intel Xeon)."]}}